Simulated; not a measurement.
{"formula": "Rb2MnCrS4", "space_group": "Fddd", "property": "lattice thermal conductivity", "of": {"temperature_K": 600}, "method": {"name": "the phonons' Boltzmann equation with three-phonon, four-phonon and isotope scattering but none by spins, and wave-like tunnelling between branches, on forces from r²SCAN+rVV10", "program": "The DFT code, phono3py 4.13 and FourPhonon 1.3, with our own scripts for the force constants", "known_error": "In our tests near 300 K, some in PBEsol, crystals that were too anharmonic for this method or had imaginary modes came out at 0.3 to 4 times the measured value."}, "notes": ["The crystal is taken as perfectly ordered, and any mixing of its elements on one kind of site, as in a solid solution, would usually lower the conductivity, and greatly if their masses differ widely.", "Wavevectors q are in the reciprocal axes of the conventional cell.", "The remaining notes are on the crystal's structure and ground state.", "Without a U, the gap in r²SCAN+rVV10 of a compound with moments on an open d shell can be several times too narrow.", "r²SCAN+rVV10 can choose the wrong magnetic order, or give one to a crystal that really has none."], "caution": "Some of these results are doubtful; see the notes after them.", "values": {"conductivity_W_per_m_K": null}, "structure": {"origin_choice": 2, "cell": {"a": 5.649, "b": 13.296, "c": 23.068}, "sites": [["Rb", "16g", 0.125, 0.125, 0.446], ["Mn", "8a", 0.125, 0.125, 0.125], ["Cr", "8b", 0.125, 0.125, 0.625], ["S", "32h", 0.1002, 0.2795, 0.9287]], "relaxed_in": "r²SCAN+rVV10", "starting_structure": "a calculated one from the Alexandria database"}, "ground_state": {"method": "r²SCAN+rVV10", "program": "dft", "energy_above_hull_meV_per_atom": 49, "magnetic_order": "antiferromagnetic", "kind_of_order_is_decided_in_this_method": false}, "notes_on_the_results": {"notes": ["The conductivity isn't settled, since at 600 K the calculated widths of its phonons are on average 10.4% of their frequencies, and we trust this perturbation theory only up to 8%. Without four-phonon scattering, whose calculated rates are unsure once they are so high, the mean width would be 5.9%. The fitted force constants give no imaginary phonon.", "The solution itself came to 0.53 W/(m K), as a mean over directions. That and the figures below may be far off, and count as no values. In our tests, crystals that were too anharmonic mostly came out at 0.4 to 0.9 times their measured conductivities, but CuI at 4 times. The force constants were fitted to the forces in 46 randomly displaced supercells, with Born charges found by perturbation theory with PBEsol+U, on the crystal as relaxed in that, with a U of 2.8 eV on Cr and 3.9 eV on Mn.", "By direction, the solution came to 0.93 W/(m K) along a, 0.36 along b and 0.31 along c.", "The forces are those of the antiferromagnetic state that was calculated, at 0 K. Its spins then have less symmetry than the crystal, so the fit averages the force constants over their domains, and misses the harmonic forces by 0.5%. Heat that the spins carry is left out, and so is their scattering of phonons. That scattering would lower the lattice's part, above all where the spins are disordered. In our test at 300 K, MnF₂, MnO and MnTe, and NiO and Fe₂O₃ with a U, came out at 0.7 to 1.4 times their measured conductivities, but Cr₂O₃ at 3.4 times.", "The heat capacity is 1.49 MJ/(m³ K). In displacements as large as classical thermal motion's, the cubic forces are 30% of the harmonic ones. The strongest bonds set that figure, which says little of a loosely held atom. Over all the modes, most of which carry little heat, the phonons' widths are on average 10.4% of their frequencies, and would be 5.9% without four-phonon scattering. Four-phonon collisions make 27% of the scattering of those that carry the heat.", "Half of the heat is carried by phonons below 61 cm⁻¹, and nine tenths below 182, in a spectrum that reaches 460 and whose widest gap runs from 209 to 269. Half is carried by free paths of over 1.9 nm, in modes that hold 3.0% of the heat capacity. Half is carried by phonons that are faster than 1.8 km/s, and half by those that live longer than 0.93 ps. These medians follow whichever modes still carry the heat, so more scattering can raise them. Those figures are of the mean over directions. In the worst one, half of the heat is carried by modes that hold 0.10% of the heat capacity, and the carriers' velocities have a median component that way of 1.3 km/s, and their lifetimes a median of 5.5 ps. In the best, those are 3.1%, 2.1 km/s and 0.67 ps.", "By frequency, in steps of 20 cm⁻¹ from zero, the shares of the heat are 19, 23, 8, 6, 5, 9, 10, 0, 7 and 8%, with 4% above 200. By branch, counted from the lowest at each wavevector, the first 6 carry 15, 12, 10, 5, 3 and 2%, and the other 42 together 52%.", "These are the 8 modes with the largest shares of the heat on this mesh of 540 wavevectors, each with its number of equivalent wavevectors, its frequency, speed and lifetime, and their joint share: branch 3 at q = (0, 1/5, 0), ×2, 15 cm⁻¹, 3.0 km/s, 23 ps, 3.3%; branch 3 at q = (0, 0, 1/3), ×2, 16 cm⁻¹, 3.2 km/s, 11 ps, 1.8%; branch 3 at q = (0, 1/5, 1/3), ×4, 20 cm⁻¹, 2.6 km/s, 7.7 ps, 1.5%; branch 2 at q = (0, 0, 1/3), ×2, 7 cm⁻¹, 1.4 km/s, 49 ps, 1.5%; branch 4 at q = (1/9, 1/5, 0), ×4, 32 cm⁻¹, 3.7 km/s, 3.0 ps, 1.4%; branch 1 at q = (0, 1/5, 1/3), ×4, 11 cm⁻¹, 1.6 km/s, 18 ps, 1.4%; branch 2 at q = (1/9, 1/5, 1/3), ×8, 20 cm⁻¹, 2.0 km/s, 5.6 ps, 1.3%; branch 1 at q = (0, 1/5, 0), ×2, 7 cm⁻¹, 1.5 km/s, 33 ps, 1.2%. The modes nearest Γ also stand for the longer waves that the mesh misses, so their shares, and those of the lowest frequencies, depend on the mesh. The four-phonon rates are sampled at random, so the lifetime and share of a mode that is scattered mostly that way can be far off.", "It would be 33% higher without four-phonon scattering, the same with one isotope of each element, and the same by relaxation times, which treat every collision as resisting the flow. Tunnelling between modes gives 33% of it, or 0.17 W/(m K), which is left out of the shares of the heat above. Our own correction for the longest sound waves, which phono3py's mesh samples poorly, gives 6% of the conductivity. In grains of 100 nm, whose walls scatter every phonon, it is 0.50 W/(m K), or 94% as much. That includes 0.17 W/(m K) of tunnelling, which was calculated again with the walls' scattering added to the modes' widths. Of the heat in those grains, tunnelling aside, half is carried below 73 cm⁻¹ and nine tenths below 182, and the lowest three branches carry 34%. With tunnelling, the conductivity within such a grain is 0.90 W/(m K) along a, 0.32 along b and 0.28 along c. Tunnelling isn't calculated again for the mean values without four-phonon scattering and with one isotope of each element, but is held at 0.17 W/(m K).", "By the fitted force constants, the lowest optical mode at Γ is 24 cm⁻¹, with 65% of its kinetic energy on Rb and 26% on S; and the lowest mode of the waves that double the cell, at the zone-boundary point q = (0, 0, 1), is 16 cm⁻¹, with 41% of its kinetic energy on Rb, 33% on S, 13% on Mn and 13% on Cr. Under 40 cm⁻¹ the fit can be off by tens of cm⁻¹, and can hide a weak instability. A mode can be low because its atoms are heavy, so these shares needn't show which atom is held most loosely.", "At 600 K its phonons are strongly damped. Heat then also shifts their frequencies, which is left out, and can change the value by a third or more.", "A separate calculation of its harmonic spectrum, by frozen waves, found no imaginary mode at its own wavevectors.", "The remaining notes are on the crystal's structure and ground state.", "The magnetic order is undecided, since the lowest states are too close to rank with confidence."]}, "run_times": {"this_property": ["Drawing of randomly displaced supercells: 2 s on 4 vCPUs (AMD EPYC).", "r²SCAN+rVV10 single point, 50 runs (spin-polarised): from 33 s (160 atoms, 1 k-point) to 8.5 min (160 atoms, 2×2×2 k-mesh) on 16 vCPUs, summing to 2.0 h.", "PBEsol+U single point, 2 runs (32 atoms, 10 k-points, spin-polarised): 29 to 56 s each on 4 vCPUs (Intel Xeon).", "PBEsol+U single point, 2 runs (32 atoms, spin-polarised): 41 s (64 k-points) and 44 s (63 k-points) on 16 vCPUs (Intel Xeon).", "PBEsol+U search for the lowest filling of the orbitals (32 atoms, 6 k-points, spin-polarised, light settings): 4.7 min on 4 vCPUs (Intel Xeon).", "PBEsol+U relaxation (32 atoms, 24 k-points, spin-polarised, 6 steps): 38 s on 16 vCPUs (Intel Xeon).", "PBEsol+U single point with band energies, 2 runs (32 atoms, 63 k-points, spin-polarised): 74 s (bands at 20 k-points) and 87 s (bands at 76 k-points) on 16 vCPUs (Intel Xeon).", "PBEsol+U DFPT permittivity and Born charges with their ground state (32 atoms, 36 k-points, further k-points of its own for the field's response, spin-polarised): 4.3 min on 16 vCPUs (Intel Xeon).", "phono3py and FourPhonon, phonon Boltzmann transport with three-phonon scattering and randomly sampled four-phonon processes, after a fit of force constants to given forces (16 atoms, 540 three-phonon q-points): 4.3 min on 16 vCPUs (Intel Xeon).", "Together these used 35 vCPU-hours."]}}